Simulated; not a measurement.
{"formula": "PdPt12Cu3", "space_group": "P4/mmm", "property": "orbital make-up of the electronic states", "method": {"name": "r²SCAN, with Löwdin's projections of the states", "program": "our DFT code", "known_error": "In our tests on 61 crystals, our DFT code and VASP agreed within 0.05 eV on a centre and 1 point on a share nine times in ten, but another choice of orbitals often changes a share by 10 to 60% of itself, and typically moves a centre by 0.1 eV, or by 0.3 for an early metal's d and 0.7 for a metal's p."}, "notes": ["Our DFT code projects the states on free atoms' orbitals, made orthogonal by Löwdin's method, and our own script averages over energy, so counts and shares are approximate.", "A shell's centre is the mean energy of the middle 80% of its filled states, over all its element's atoms, and its marks are the means around their 10% and 90% points. Its count includes its share of the bonds, so a formally empty shell has one too.", "Energies are from the Fermi level, and states are counted down to −12 eV. A shell may have gaps between its marks, so its centre is a mean and needn't be a level. Weight in a distant band can pull a mark far out, and the centre too.", "Densities of states are of both spins, and are converged to about 5%, except beside narrow peaks and in dips. Those at the Fermi level are averaged over about 0.1 eV, so beside a steep edge they take in its tail.", "The rest of the states lies in shells that aren't named, such as most elements' outer s, or in no orbital, as between the atoms. Most metals' empty p shells aren't projected on, so their neighbours' counts and shares take in part of that weight.", "These states are calculated without spin–orbit coupling, which would split Pt 5d."], "structure": {"cell": {"a": 3.878, "c": 15.535}, "sites": [["Pd", "1a", 0, 0, 0], ["Pt", "1c", 0.5, 0.5, 0], ["Pt", "1d", 0.5, 0.5, 0.5], ["Pt", "2h", 0.5, 0.5, 0.2528], ["Pt", "4i", 0, 0.5, 0.1298], ["Pt", "4i", 0, 0.5, 0.3761], ["Cu", "1b", 0, 0, 0.5], ["Cu", "2g", 0, 0, 0.2528]], "relaxed_in": "r²SCAN", "starting_structure": "a calculated one from the Alexandria database"}, "values": {"filled_shells": {"Pd 4d": {"electrons_per_atom": 9.3, "centre_eV": -2.78, "lower_mark_eV": -5.5, "upper_mark_eV": -0.4}, "Pt 5d": {"electrons_per_atom": 9.0, "centre_eV": -3.4, "lower_mark_eV": -6.0, "upper_mark_eV": -0.7}, "Cu 3d": {"electrons_per_atom": 9.7, "centre_eV": -2.28, "lower_mark_eV": -4.1, "upper_mark_eV": -0.8}}, "states_at_the_fermi_level_per_eV_per_atom": 0.83, "mean_states_per_eV_per_atom_in_ranges_from_the_fermi_level": {"−1.5 to 0 eV": 1.4, "−0.3 to 0 eV": 0.96, "0 to 0.3 eV": 0.88, "0 to 1.5 eV": 0.5}, "shares_at_the_fermi_level_percent": {"Pt 5d": 76, "Pd 4d": 6, "Cu 3d": 6, "the rest": 12}, "states_at_the_fermi_level_per_eV_per_atom_of_its_element": {"Pd 4d": 0.82, "Pt 5d": 0.85, "Cu 3d": 0.26}}, "ground_state": {"method": "r²SCAN", "program": "our DFT code", "energy_above_hull_meV_per_atom": 0, "magnetic_order": "none"}, "notes_on_the_results": {"notes": ["Within 1.5 eV of the Fermi level the density of states, per eV and atom and averaged over about 0.1 eV, is highest (2.05) at −0.80 eV. Within 1.5 eV of the Fermi level it is lowest (0.18) at the upper end of that range."]}, "run_times": {"this_property": ["Our DFT code, r²SCAN single point with density of states (16 atoms, 243 k-points, 1,445-point k-mesh for the density of states): 47 s on 16 vCPUs (Intel Xeon)."]}}